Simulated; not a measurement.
{"formula": "BaMgPd2Zn2", "space_group": "P-3m1", "property": "Bader charges", "method": {"name": "r²SCAN, with Bader's analysis of the density", "program": "our DFT code", "known_error": "In our tests on over 100 crystals, our DFT code's and VASP's mean charges of an element differed by 0.01 e in the median, and by about 0.3 e at most, in perchlorates, where our DFT code's match a calculation with all the electrons."}, "notes": ["A Bader charge is not an oxidation state: in a salt it's usually smaller, and in an alloy it also counts how the atoms share the space.", "Our own script averages the atoms' charges, and gives any maximum of the density on a bond between two like atoms of a non-metal or metalloid to those atoms.", "Electrons between the atoms, as in an electride, count as an atom's unless the density has a maximum there."], "values": {"mean_charges_e": {"Ba": 1.24, "Mg": 1.57, "Pd": -1.25, "Zn": -0.15}, "mean_basin_volumes_Å3": {"Ba": 29.2, "Mg": 6.2, "Pd": 27.6, "Zn": 19.1}}, "structure": {"cell": {"a": 4.434, "c": 7.572}, "sites": [["Ba", "1a", 0, 0, 0], ["Mg", "1b", 0, 0, 0.5], ["Pd", "2d", "1/3", "2/3", 0.327], ["Zn", "2d", "1/3", "2/3", 0.6731]], "relaxed_in": "r²SCAN", "starting_structure": "a calculated one from the Alexandria database"}, "ground_state": {"method": "r²SCAN", "program": "our DFT code", "energy_above_hull_meV_per_atom": 20, "magnetic_order": "none"}, "run_times": {"this_property": ["Our DFT code, r²SCAN single point with Bader charges (6 atoms, 847 k-points): 19 s on 4 vCPUs (AMD EPYC)."]}}